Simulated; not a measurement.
{"formula": "Sr2NiFeO6", "space_group": "Fm-3m", "property": "band gap", "method": {"name": "HSE06, without phonons or spin–orbit coupling", "program": "dft", "known_error": "In our tests HSE06 and r²SCAN disagreed on which magnets are half-metals, as on Co₂MnSi and Co₂FeSi, and we have no test of one spin's gap against measurement."}, "notes": ["HSE06 exaggerates a metal's splitting of the spins, and can make a half-metal of one that really has no such gap, or no moments.", "The calculation keeps the crystal's symmetry, so it could miss a gap that needs orbitals or charges to order, or atoms to pair.", "The remaining notes are on the crystal's structure and ground state.", "r²SCAN+U can choose the wrong magnetic order, or give one to a crystal that really has none."], "caution": "Some of these results are doubtful; see the notes after them.", "values": {"band_gap_eV": 0.0, "gap_of_one_spin_eV": 2.6, "sizes_of_the_largest_moments_within_atomic_spheres_μB": {"Fe": 3.28, "Ni": 1.11, "O": 0.11}}, "structure": {"cell": {"a": 7.653}, "sites": [["Sr", "8c", 0.25, 0.25, 0.25], ["Ni", "4a", 0, 0, 0], ["Fe", "4b", 0.5, 0.5, 0.5], ["O", "24e", 0.2528, 0, 0]], "relaxed_in": "r²SCAN+U (U = 2.4 eV on Ni and 2.5 eV on Fe)", "starting_structure": "a calculated one from the Alexandria database"}, "ground_state": {"method": "r²SCAN+U", "program": "dft", "energy_above_hull_meV_per_atom": 61, "band_gap_eV": 0.0, "magnetic_order": "ferromagnetic"}, "notes_on_the_results": {"notes": ["It is a half-metal in HSE06: the minority spin has a gap of 2.60 eV, with the Fermi level about 0.2 eV above the gap's lower edge.", "In r²SCAN+U it isn't a half-metal.", "HSE06's run for the gap ends with other moments than the ground state's: the net moment per formula unit goes from 4.69 to 4.00 μB.", "The remaining notes are on the crystal's structure and ground state.", "The crystal comes out as a metal with its U, which suits insulators: a U favours moments, and an order of charges or orbitals that would open a gap can be missed."]}, "run_times": {"this_property": ["HSE06 single point with band energies, 2 runs (10 atoms, 5×5×5 k-mesh, bands at 4 k-points, spin-polarised): 26 to 28 s each on 16 vCPUs (AMD EPYC).", "PBEsol+U single point, 6 runs (10 atoms, 3×3×3 k-mesh, spin-polarised): 5 to 8 s each on 4 vCPUs (AMD EPYC), summing to 39 s.", "PBEsol+U search for the lowest filling of the orbitals (10 atoms, 3×3×3 k-mesh, spin-polarised, light settings): 33 s on 4 vCPUs (AMD EPYC).", "Together these used 19 vCPU-minutes."]}}